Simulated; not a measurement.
{"material": "amorphous Zn₇₇Al₂₃ oxide", "family": "amorphous oxide semiconductors", "design": {"base": "Zn", "second": "Al", "second_percent": 23, "third": null, "third_percent": 0, "fourth": null, "fourth_percent": 0}, "nominal_atomic_percent": {"Al": 10.87, "O": 52.72, "Zn": 36.41}, "method": "One cell of this glass, which learned potentials quenched from the melt and DFT then relaxed. One cell's values scatter about the glass's. Springs kept the hot anions from pairing. So fast a quench leaves more disorder than a real glass has, and the composition may really crystallise or unmix. VASP then calculated the cells in r²SCAN+rVV10 at one k-point, without spin. A cell counts as relaxed if no force is over 0.15 eV/Å. A learned potential proposes how the ions follow a strain or a field, and directions in which it slides are pinned. That can leave one cell's modulus a fifth too high. The moduli are Voigt's averages, an upper bound. Neighbours are counted within 1.32 times the cation's usual distance to its three nearest anions, and their means are over the cations. The mean bond length averages each kind of bond's median. The formation energy is from the elements' crystals and molecules, whose runs had their own cutoff and k-meshes, with no correction. The electrons' responses are plain r²SCAN's. ε∞ is from our DFT code, by perturbation theory on a 3×3×3 mesh, with the cells as VASP had relaxed them. The ions' part of κ is VASP's, with Born charges from a finite field at one k-point. The spectrum is VASP's, of independent electrons on a 3×3×3 mesh, with the empty bands raised by HSE06's shift. Tauc's line is fitted where α is 30,000 to 200,000 per cm, and no gap is given where it ends well below the cells' lowest transitions. The index is at 633 nm, from our DFT code's ε∞, with that spectrum's dispersion.", "check_against_measurements": {"summary": "Against measurements on dense films and bulk glasses of oxides and oxynitrides, this method's mean error, and its root-mean-square error in a change, were: density 1% low and 5% (45 cases); Young's modulus 18% low and 21% (29 cases); index 1% high and 3% (34 cases); dielectric constant κ 3% low and 37% (76 cases); Tauc gap 13% low and 23% (31 cases, and 1 with no value). Over amorphous materials of all sorts, they were 1% high and 2% for 50 bond lengths, and 1% high and 13% for 53 coordination numbers. No formation energy or thermal conductivity was compared. Those cases had ε∞ from VASP's finite field at one k-point, so the index and κ with our DFT code's ε∞ haven't been compared with measurements.", "properties": {"density": {"bar": "met", "least_change_taken_as_resolved": "12%"}, "Young's modulus": {"bar": "missed, with an error in a change of 21% (23% among films), against a bar of 11% and 64% for predicting no change", "least_change_taken_as_resolved": "26%"}, "refractive index": {"bar": "missed, with an error in a change of 4.1% among films, against a bar of 3.5% and 19% for predicting no change", "least_change_taken_as_resolved": "7%"}, "dielectric constant κ": {"bar": "missed, with an error in a change of 37% (45% among films), against a bar of 15% and 90% for predicting no change", "least_change_taken_as_resolved": "57%"}, "mean bond length": {"bar": "missed, with an error in a change of 2.7% among films, against a bar of 2% and 22% for predicting no change", "least_change_taken_as_resolved": "4%"}, "mean coordination number": {"bar": "missed, with an error in a change of 13% (15% among films), against a bar of 10% and 69% for predicting no change", "least_change_taken_as_resolved": "17%"}}}, "atoms_in_the_cell": {"Al": 12, "O": 55, "Zn": 37}, "density_g_per_cm3": 4.943, "youngs_modulus_gpa": 98.477, "mean_coordination": 4.204, "mean_bond_length_angstrom": 1.936, "formation_energy_ev_per_atom": -2.005, "static_dielectric_constant": 12.647, "refractive_index": 1.965, "bulk_modulus_gpa": 87.734, "shear_modulus_gpa": 37.503, "electronic_dielectric_constant": 3.72, "hse06_gap_between_levels_at_gamma_ev": 2.936, "failures": [], "structure_from_the_learned_potential": {"cubic_cell_side_angstrom": 10.737, "positions_angstrom": {"Al": [[0.861, 8.338, 0.573], [0.523, 4.279, 6.792], [5.988, 0.639, 1.289], [6.447, 5.136, 5.332], [5.342, 8.748, 0.881], [1.193, 8.882, 6.577], [0.956, 4.922, 3.649], [0.302, 6.99, 8.678], [5.333, 2.932, 3.551], [5.664, 2.229, 6.381], [3.015, 0.643, 7.355], [6.904, 5.08, 2.21]], "O": [[2.245, 4.289, 6.992], [2.28, 1.581, 8.69], [6.04, 4.995, 0.672], [6.218, 1.907, 4.71], [9.917, 8.936, 0.679], [1.722, 10.592, 6.469], [9.532, 0.344, 8.774], [8.201, 3.24, 9.084], [4.826, 2.49, 9.85], [9.071, 5.539, 10.664], [3.99, 1.749, 6.472], [8.393, 1.135, 3.1], [10.173, 1.354, 0.925], [5.089, 6.472, 5.844], [0.677, 4.239, 2.01], [2.506, 5.665, 3.948], [7.905, 9.068, 4.356], [9.389, 7.68, 8.805], [0.327, 4.076, 5.058], [8.054, 4.237, 5.143], [6.751, 6.074, 8.578], [5.893, 4.635, 3.612], [7.827, 6.501, 2.654], [3.353, 5.078, 1.106], [4.606, 7.907, 10.142], [1.717, 7.835, 2.001], [10.566, 2.74, 7.362], [1.616, 7.99, 8.024], [2.606, 1.651, 1.012], [7.022, 8.314, 0.375], [2.004, 8.174, 5.181], [7.378, 0.934, 0.22], [10.195, 8.879, 6.487], [10.473, 5.538, 7.77], [7.631, 6.54, 5.818], [3.658, 3.027, 3.932], [4.659, 7.92, 2.309], [3.825, 5.176, 8.992], [9.071, 1.124, 5.743], [3.991, 10.225, 8.253], [6.244, 10.002, 2.384], [0.868, 6.836, 10.335], [3.196, 10.555, 3.201], [0.983, 3.757, 9.94], [5.544, 3.98, 6.394], [8.21, 3.889, 2.142], [5.49, 2.193, 1.973], [10.456, 6.219, 3.484], [0.941, 1.512, 3.834], [1.907, 9.563, 10.572], [6.623, 1.335, 7.549], [4.705, 10.425, 0.463], [0.049, 9.716, 3.716], [7.064, 8.954, 7.699], [5.464, 9.739, 5.369]], "Zn": [[8.845, 5.911, 4.417], [8.424, 6.452, 7.57], [9.645, 5.183, 1.76], [3.628, 0.983, 10.072], [10.729, 2.079, 5.371], [8.788, 7.48, 10.724], [9.421, 9.981, 5.108], [4.503, 6.011, 10.541], [0.701, 7.899, 3.635], [3.257, 3.523, 5.664], [7.322, 4.807, 9.957], [4.499, 3.494, 0.723], [8.411, 2.187, 1.393], [2.754, 10.26, 1.381], [1.566, 5.228, 0.416], [0.433, 1.284, 8.598], [3.067, 8.74, 9.209], [5.695, 10.271, 7.302], [3.241, 6.598, 2.386], [3.322, 6.783, 5.284], [1.739, 10.456, 4.453], [4.621, 9.344, 3.684], [9.248, 10.631, 10.679], [8.244, 2.556, 4.384], [6.636, 2.031, 9.444], [2.651, 1.812, 2.94], [0.924, 2.567, 0.793], [7.574, 8.394, 2.569], [6.946, 0.063, 4.159], [9.914, 4.156, 9.381], [8.986, 9.403, 7.907], [8.652, 1.836, 7.554], [2.727, 3.622, 8.809], [6.642, 8.2, 5.724], [6.403, 7.917, 9.197], [5.035, 5.513, 7.629], [10.268, 0.564, 2.734]]}}, "structure_relaxed_by_dft": {"cubic_cell_side_angstrom": 10.677, "positions_angstrom": {"Al": [[0.847, 8.315, 0.591], [0.51, 4.251, 6.759], [5.974, 0.632, 1.29], [6.419, 5.12, 5.316], [5.335, 8.701, 0.906], [1.183, 8.828, 6.541], [0.968, 4.868, 3.633], [0.294, 6.957, 8.632], [5.313, 2.938, 3.518], [5.612, 2.222, 6.337], [2.963, 0.648, 7.303], [6.871, 5.062, 2.194]], "O": [[2.23, 4.289, 6.959], [2.254, 1.575, 8.642], [6.003, 4.943, 0.674], [6.178, 1.907, 4.676], [9.839, 8.887, 0.745], [1.663, 10.546, 6.433], [9.46, 0.334, 8.726], [8.15, 3.213, 9.02], [4.747, 2.519, 9.729], [9.027, 5.479, 10.609], [3.939, 1.743, 6.414], [8.325, 1.112, 3.038], [10.131, 1.341, 0.88], [5.087, 6.472, 5.82], [0.677, 4.197, 2.003], [2.503, 5.626, 3.969], [7.848, 9.007, 4.331], [9.334, 7.653, 8.782], [0.316, 4.033, 5.029], [8.014, 4.192, 5.147], [6.724, 6.036, 8.526], [5.87, 4.637, 3.603], [7.837, 6.463, 2.609], [3.322, 5.026, 1.121], [4.586, 7.865, 10.114], [1.747, 7.803, 1.987], [10.5, 2.711, 7.324], [1.619, 7.933, 7.976], [2.677, 1.726, 0.99], [7.006, 8.279, 0.37], [2.022, 8.165, 5.143], [7.331, 0.925, 0.189], [10.13, 8.761, 6.436], [10.388, 5.513, 7.724], [7.611, 6.5, 5.779], [3.64, 3.05, 3.888], [4.663, 7.842, 2.321], [3.756, 5.223, 8.955], [8.996, 1.091, 5.691], [3.945, 10.175, 8.215], [6.219, 9.921, 2.353], [0.851, 6.82, 10.29], [3.19, 10.505, 3.173], [0.989, 3.739, 9.87], [5.487, 3.971, 6.36], [8.169, 3.854, 2.165], [5.476, 2.184, 1.953], [10.423, 6.176, 3.47], [0.927, 1.498, 3.798], [1.868, 9.546, 10.505], [6.569, 1.33, 7.502], [4.683, 10.372, 0.462], [0.042, 9.65, 3.673], [7.015, 8.903, 7.647], [5.416, 9.702, 5.342]], "Zn": [[8.827, 5.845, 4.412], [8.401, 6.405, 7.526], [9.593, 5.173, 1.773], [3.642, 0.926, 9.942], [10.667, 2.039, 5.355], [8.746, 7.412, 0.01], [9.371, 9.902, 5.074], [4.508, 5.959, 10.521], [0.71, 7.848, 3.61], [3.239, 3.553, 5.617], [7.269, 4.77, 9.904], [4.33, 3.377, 0.746], [8.383, 2.196, 1.336], [2.747, 10.236, 1.356], [1.555, 5.211, 0.403], [0.408, 1.296, 8.606], [3.048, 8.653, 9.17], [5.649, 10.215, 7.264], [3.246, 6.537, 2.394], [3.313, 6.756, 5.29], [1.732, 10.38, 4.418], [4.591, 9.271, 3.672], [9.148, 10.546, 10.618], [8.208, 2.545, 4.315], [6.565, 2.043, 9.382], [2.637, 1.809, 2.936], [0.941, 2.558, 0.789], [7.614, 8.367, 2.527], [6.902, 0.067, 4.149], [9.858, 4.12, 9.334], [8.929, 9.353, 7.849], [8.584, 1.82, 7.496], [2.756, 3.597, 8.764], [6.589, 8.144, 5.689], [6.368, 7.873, 9.145], [4.998, 5.497, 7.608], [10.2, 0.548, 2.687]]}}, "run_times": ["r²SCAN response to a field in our DFT code, 4 runs (95 to 104 atoms): 23 to 25 s each on one H100."]}